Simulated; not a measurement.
{"formula": "YIn2Sn", "space_group": "I-4m2", "property": "relaxed structure and formation energy", "method": {"name": "r²SCAN", "program": "dft", "known_error": "On alloys and other crystals with few anions or none in our tests, it missed measured formation enthalpies by 0.05 eV per atom and volumes by 1.5% on average. Its competing phases and elements may have used any of our builds. Put on one zero, their energies agreed within 0.13 meV per atom in nine of ten, but about one magnetic run in fifty ended in another state."}, "notes": ["A learned potential took the relaxation's first steps, and DFT finished it. No distortion of lower symmetry was looked for, except any that an order of spins or orbitals brings, so the crystal may be unstable against one.", "The values with spin–orbit coupling rest on a further run, with no atom moved. All the others leave it out.", "The hull is built from a list of measured and predicted phases of these elements, in the same method. Most of those were relaxed by a learned potential and then loosely by DFT, which in a few left the potential's cell as it was.", "In our tests the cohesive energies of 22 transition metals missed by 0.4 eV per atom on average, and a compound carries its elements' errors in proportion.", "The states at the Fermi level are averaged over about 0.1 eV.", "A label such as In1 counts that element's sites, in the structure's order.", "The formation energy is relative to hcp Y (ferromagnetic in r²SCAN, unlike the real metal; the moments lower that metal by about 40 meV per Y atom), tetragonal In and grey Sn.", "r²SCAN puts grey tin, the reference for Sn, about 0.1 eV per atom too far below white tin, the metal (against the real difference in Mehl et al., arXiv:2010.07168). So a metal's formation energy can be about 0.1 eV too high for each Sn atom, as our fit to measured intermetallics also finds, with a wide scatter. That changes its energy above the hull only where elemental Sn is a competing phase."], "values": {"formation_energy_eV_per_atom": -0.474, "energy_above_hull_meV_per_atom": 38, "cohesive_energy_eV_per_atom": 3.52, "band_gap_eV": 0.0, "states_at_fermi_level_per_eV_per_atom": 0.43, "unenhanced_sommerfeld_coefficient_mJ_per_K2_per_mol_of_atoms": 1.02, "density_g_per_cm3": 7.25, "volume_Å3_per_atom": 25.02, "magnetic_order": "none", "formation_energy_with_spin_orbit_eV_per_atom": -0.475, "band_gap_with_spin_orbit_eV": 0.0, "states_at_fermi_level_with_spin_orbit_per_eV_per_atom": 0.44, "dimensions_of_bonding": 3, "is_polar": false, "nearest_neighbours_Å": {"In–Sn": 3.16, "Y–In": 3.16}, "neighbours": {"Y": "8 In (4 at 3.16 and 4 at 3.36 Å) and 4 Sn at 3.36 Å [cuboctahedron]", "In1": "4 Y at 3.16 Å, 4 In at 3.36 Å and 4 Sn at 3.36 Å [cuboctahedron]", "In2": "4 Sn at 3.16 Å, 4 Y at 3.36 Å and 4 In at 3.36 Å", "Sn": "8 In (4 at 3.16 and 4 at 3.36 Å) and 4 Y at 3.36 Å [cuboctahedron]"}, "lowest_mixture_of_other_formulas": [{"formula": "YIn3", "space_group": "Pm-3m", "share_of_atoms": 0.667, "formation_energy_eV_per_atom": -0.528, "structure_is_from": "the Materials Project"}, {"formula": "Y2Sn5", "space_group": "Pmmn", "share_of_atoms": 0.292, "formation_energy_eV_per_atom": -0.549, "structure_is_by_analogy": true}, {"formula": "Sn", "share_of_atoms": 0.042}], "energy_above_that_mixture_meV_per_atom": 38}, "structure": {"cell": {"a": 4.465, "c": 10.04}, "sites": [["Y", "2a", 0, 0, 0], ["In", "2b", 0, 0, 0.5], ["In", "2c", 0, 0.5, 0.25], ["Sn", "2d", 0, 0.5, 0.75]], "relaxed_in": "r²SCAN", "before_relaxation": {"source": "a calculated one from the Alexandria database", "space_group": "I-4m2", "cell": {"a": 4.506, "c": 10.027}, "sites": [["Y", "2a", 0, 0, 0], ["In", "2b", 0, 0, 0.5], ["In", "2c", 0, 0.5, 0.25], ["Sn", "2d", 0, 0.5, 0.75]]}}, "notes_on_the_results": {"notes": ["Another structure of this formula, one from Alexandria in space group P4/mmm, lies 25 meV per atom below the crystal. That structure has a formation energy of −0.498 eV per atom and 25.1 Å³ per atom, and is listed with 4 atoms in its primitive cell. On its own mesh of k-points, that structure's gap is zero in r²SCAN.", "No lower state came from starting with parallel or opposed spins."]}, "run_times": {"relaxation_and_ground_state": ["The learned potential PET-MAD, first guess at the structure, which DFT may not use (4 atoms): 12 s on 4 vCPUs (AMD EPYC).", "r²SCAN single point, 9 runs: from 5 s (4 atoms, 432 k-points, light settings) to 28 s (8 atoms, 196 k-points, spin-polarised, light settings) on 4 vCPUs (Intel Xeon), summing to 1.8 min.", "r²SCAN single point (8 atoms, 256 k-points, spin-polarised, light settings): 9 s on 16 vCPUs (AMD EPYC).", "r²SCAN relaxation (4 atoms, 400 k-points, 4 steps): 11 s on 4 vCPUs (Intel Xeon).", "r²SCAN relaxation (4 atoms, 2,025 k-points, 5 steps): 14 s on 16 vCPUs (AMD EPYC).", "r²SCAN single point with band energies (4 atoms, 512 k-points, bands at 199 k-points): 30 s on 4 vCPUs (Intel Xeon).", "r²SCAN single point with density of states (4 atoms, 1,728 k-points): 26 s on 4 vCPUs (Intel Xeon).", "r²SCAN+SOC single point with density of states (4 atoms, 1,728 k-points): 20 s on 16 vCPUs (Intel Xeon).", "Together these used 24 vCPU-minutes."]}}